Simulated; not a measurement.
{"formula": "FeRhIrPt", "space_group": "Pmmm", "property": "magnetocrystalline anisotropy and orbital moments", "method": {"name": "r²SCAN with spin–orbit coupling, in the projected form, by second variation, summed by tetrahedra", "program": "dft", "known_error": "On 20 ferromagnetic metals in our tests, given their measured structures and orders, it had the measured easy direction for 16 and the anisotropy constant within a factor of two for 10, but another order can reverse its sign. r²SCAN has no unique form for spins that can tilt. On 60 random magnets with small cells, in the DFT code but with smearing, older PAW data and coarser k-meshes, the spin–orbit part in its multicollinear form, which we trust less, differed from the projected form's by a median of 21%, and had the other sign for 6. In the projected form, second variation came within 10% of self-consistent runs for 56 of the 58 of those that had both."}, "notes": ["These values belong to the calculated collinear order, which may well not be the real one, and another order would have others.", "With so heavy an element, second variation can be a third off a self-consistent result.", "The anisotropy is for 0 K, and includes the dipolar energy. We haven't tested the orbital moments against measurements.", "The remaining notes are on the crystal's structure and ground state.", "r²SCAN puts the magnetic metals Cr, Fe and Co too low in energy beside many of their compounds, so one that has been made can seem unstable, most of all where that element is among its competing phases.", "r²SCAN can give a metal moments that are too large, or that the real one lacks, and can choose the wrong order."], "caution": "The crystal's structure or ground state is in some doubt; see the notes after the results.", "values": {"anisotropy_constant_MJ_per_m3": 5.16, "anisotropy_energy_meV_per_magnetic_atom": 1.8, "easy_axis": "a", "hard_axis": "b", "direction_is_clear_of_the_k_point_error": true, "orbital_moments_μB": {"spins along a": {"Fe": 0.051}, "spins along c": {"Fe": 0.088}}}, "structure": {"cell": {"a": 3.762, "b": 3.825, "c": 3.875}, "sites": [["Fe", "1a", 0, 0, 0], ["Rh", "1d", 0.5, 0, 0.5], ["Ir", "1f", 0.5, 0.5, 0], ["Pt", "1g", 0, 0.5, 0.5]], "relaxed_in": "r²SCAN", "starting_structure": "a calculated one from the Alexandria database"}, "ground_state": {"method": "r²SCAN", "program": "dft", "energy_above_hull_meV_per_atom": 32, "magnetic_order": "antiferromagnetic", "kind_of_order_is_decided_in_this_method": false}, "notes_on_the_results": {"notes": ["In the calculated order, spins are parallel out to 3.76 Å, and opposed in all of the Fe–Fe pairs at 3.83 Å and in all at 3.87 Å. The real crystal's pattern can be another.", "Spin–orbit coupling is added to the collinear state by second variation. In r²SCAN the spin moments within atomic spheres are Fe ±3.41 μB.", "The easiest direction is a. Spins along c cost 1.80 meV per magnetic atom more, and along b, the hardest, 2.21. The barrier between the first two is K = 5.16 MJ/m³, to within about 0.26 from the k-points and how they are summed.", "In meV per magnetic atom, the energy along c less that along a is made of +1.70 from spin–orbit coupling in second variation with smearing, +0.06 from removing the smearing and +0.04 from the dipolar fields between the atoms (without a sample's shape). Half the change in each element's spin–orbit energy is Fe −0.67, Rh −0.06, Ir +1.30, Pt +1.15. That splits what two elements cause together equally between them, and would add up to the first part if second order were exact.", "Orbital moments are means over a site's atoms, projected on orthogonalised (Löwdin) atomic orbitals, in second variation, and positive where parallel to the atom's spin.", "The dipolar part is summed over the spin density of the run without spin–orbit coupling. It leaves out each atom's field on itself, taking an atom to be all the points that lie nearest to it. With touching spheres as the atoms, it would be +0.03 meV per magnetic atom, in place of +0.04.", "In its projected form, r²SCAN sees the spin density only along the direction that is being tested, so a tilt of the spins away from that direction has no exchange field.", "The finest k-mesh has 3,456 points. The directions' energies are summed on it by tetrahedra, which have no smearing but converge more slowly with the k-mesh. The density, the spin and orbital moments and the elements' shares have a Gaussian smearing of 0.1 eV. The PAW data and the cutoff, of 627 eV, are the defaults of the DFT code.", "The remaining notes are on the crystal's structure and ground state.", "The magnetic order is undecided, since the lowest states are too close to rank with confidence."]}, "run_times": {"this_property": ["r²SCAN single point (8 atoms, 432 k-points, spin-polarised): 43 s on 4 vCPUs (Intel Xeon).", "NumPy and SciPy, dipolar sum over the spin density: 6 s on 4 vCPUs (Intel Xeon).", "r²SCAN single point with force-theorem magnetic anisotropy, continued from the converged state (8 atoms, 432 k-points, 3,456-point k-mesh for the non-self-consistent bands, spin-polarised): 7.2 min on 4 vCPUs (Intel Xeon).", "Together these used 32 vCPU-minutes."]}}